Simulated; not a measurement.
{"step": "NbCl2* + H* → NbCl* + HCl*", "face": "NbSi₂(10-12)", "about": "Part of a network of reactions for the thermal atomic layer deposition of NbSi2 on itself. The slab was cut from the crystal at rev-vdW-DF2's lattice (a = 4.810, c = 6.607 Å), and is 7.6 Å thick, with its lowest 52% of atoms held and Si outermost. In rev-vdW-DF2 it had the lowest surface energy, by only 1 to 3%, of 24 endings of 6 low-index faces that aren't polar, each in its smallest cell, at chemical potentials midway between those of the film's equilibria with its two neighbouring solids. In rev-vdW-DF2's tests of this slab with Cl, CO and an adatom, a finer k-mesh than the energies' moved an energy of adsorption by up to 0.006 eV (0.5%), a wider cell (where the site was the same) by 0.01 eV (1.0%), and more held layers by 0.03 eV (2.5%), where the percentages are of those energies' mean size.", "method": "Plane-wave PAW DFT in our DFT code. rev-vdW-DF2 made the structures and vibrations, from starts that learned potentials proposed, and r²SCAN+rVV10, optB88-vdW and RPBE are single points on those structures. optB88-vdW is close kin to rev-vdW-DF2, so their agreement shows little, and RPBE has no dispersion, so it binds large fragments too weakly. A star marks what is adsorbed. Each fragment is alone in its cell on a clean face, where a film that grows is crowded and rough. Energies are electronic, with no zero-point energy unless they say so. The slab is Nb27Si60, with its lowest 45 atoms held, in a cell of 1.53 nm² by 25 Å, with a dipole correction. Its k-mesh is 2×2 shifted for structures and 3×3 shifted for energies, which are extrapolated from a Gaussian smearing of 0.2 eV. Each energy had a search for lower electronic states. rev-vdW-DF2's also tested for a magnet, and the other methods have spin only where it found one. Wavenumbers are with the slab held still, so by the reduced mass the stretch of a bond to one of its atoms is too low, by up to about half where that atom is much the lighter. Reactants and products are each at their lowest found, and apart, from runs that aren't among those timed here. Atoms count as bonded within 1.22 times the sum of their covalent radii plus 0.1 Å, and hollows of different stacking aren't told apart.", "search": "The learned potential PET-MAD began 18 scans and 40 guesses with the bonds half made, and refined the lowest, which it also tried at 24 other places. Another learned potential climbed from 32 copies of the lowest tops. DFT tried 3 of the lowest paths, and a lower one may exist. Moves between sites and conformers are taken to be faster than the step. One calculator jumped between all these structures, which is the likely cause of any warning on its trajectory's energy.", "known_errors": ["Against 15 barriers of small molecules on Ru, Rh, Ir and NiAl, derived from measurements (three are those of functionals that match molecular beams, one of them RPBE), the mean absolute error was 0.41 eV (46% of the mean size) in rev-vdW-DF2, 0.50 (55%) in r²SCAN+rVV10, 0.35 (39%) in optB88-vdW and 0.16 (18%) in RPBE. On average rev-vdW-DF2 put the 7 from the gas 0.56 eV (77%) too low, the 5 splittings on the surface 0.29 eV (31%) too low and the 3 recombinations 0.28 eV (22%) too high. In rev-vdW-DF2, 29 differences between them of over 0.2 eV (0.87 on average) were 58% off, and 86% had the right sign. So rev-vdW-DF2 missed our pass mark (0.2 eV and 25%, with differences under 50% off and 85% right in sign). RPBE met it. Trends between faces are barely tested. No measured case had a halogen, a precursor or a large ligand, or was on Mo or a silicide.", "In all 26 whole reactions that were checked against tabulated enthalpies (of metal halides, carbonyls and RuO₄), all four methods put the way from the gaseous precursor to the film too far uphill, by a mean 1.6 to 1.9 eV a molecule (47% to 57% of the mean size). Their spread doesn't show this error, and how it's shared among the steps is unknown.", "A random 162 steps were searched again on PET-MAD alone, about three times as hard and from another seed. In rev-vdW-DF2 its top was over 0.1 eV lower (about 14% of a typical barrier) in 24, and that much higher in 11. Only 10 of the lower ones were converged saddles that lead to the products, and those were at most 0.5 eV lower.", "As a test of the program alone, VASP made r²SCAN+rVV10 single points on the same structures for 1099 steps of smaller fragments without spin. Its barriers differed from our DFT code's by a mean 0.004 eV (0.6% of their mean size), and by at most 0.03."], "outcome": "The top is a saddle that was converged on DFT's forces, with a negative curvature along its mode. DFT relaxations from its two sides gave the structures before and after it. Those could stop at 0.05 eV/Å, so either may be a shelf and no true minimum.", "top_above_the_reactants_eV": {"rev-vdW-DF2": 1.65, "r²SCAN+rVV10": 1.66, "optB88-vdW": 1.66, "RPBE": 0.98, "range": "0.68 eV, 46% of their mean size (0.01 eV without RPBE)"}, "reaction_energy_eV": {"rev-vdW-DF2": 1.54, "r²SCAN+rVV10": 1.59, "optB88-vdW": 1.53, "RPBE": 0.7, "range": "0.89 eV, 66% of their mean size (0.06 eV without RPBE)", "signs": "agree"}, "rates": {"about": "By transition-state theory, at kT/h over the highest in free energy of the top and the two sides, with no tunnelling, diffusion or count of equivalent paths. Where two fragments meet, a constant is per site, and is to be multiplied by both coverages. The adsorbate's atoms vibrate harmonically on a rigid slab, with imaginary modes and those under 50 cm⁻¹ raised to that, which understates the entropy of what is loosely bound.", "°C": [200, 300, 400], "forward": {"rev-vdW-DF2_zero_point_change_to_the_top_eV": -0.07, "rev-vdW-DF2_prefactor_over_the_top_at_300_°C_per_s": "1.2e+14", "log10_rate_constant_per_s": {"rev-vdW-DF2": [-2.8, 0.2, 2.3], "r²SCAN+rVV10": [-3.0, 0.1, 2.2], "optB88-vdW": [-3.0, 0.1, 2.2], "RPBE": [4.4, 6.1, 7.4], "range": [7.4, 6.0, 5.2], "range_without_RPBE": [0.2, 0.1, 0.1]}}, "backward": {"rev-vdW-DF2_zero_point_change_to_the_top_eV": -0.05, "rev-vdW-DF2_prefactor_over_the_top_at_300_°C_per_s": "3.9e+11", "log10_rate_constant_per_s": {"rev-vdW-DF2": [11.0, 11.1, 11.1], "r²SCAN+rVV10": [11.3, 11.4, 11.4], "optB88-vdW": [10.7, 10.8, 10.9], "RPBE": [9.2, 9.6, 9.9], "range": [2.1, 1.8, 1.5], "range_without_RPBE": [0.6, 0.6, 0.5]}}}, "in_rev-vdW-DF2": {"apart": {"NbCl2*": "Nb to 3 Nb and 3 Si; Cl to 2 Nb; Cl to 1 Nb", "H*": "H to 1 Nb and 1 Si", "NbCl*": "Nb to 2 Nb and 5 Si", "HCl*": "no bond to the slab"}, "along_the_path": {"before": {"eV_against_the_top_on_the_structures_mesh": -1.06, "parting_Nb1–Cl3_Å": 2.48, "forming_Cl3–H4_Å": 2.44, "bonded": "Nb to 2 Nb and 5 Si; Cl to 1 Nb; H to 1 Nb and 1 Si"}, "top": {"eV_against_the_top_on_the_structures_mesh": 0.0, "parting_Nb1–Cl3_Å": 3.3, "forming_Cl3–H4_Å": 1.43, "bonded": "Nb to 2 Nb and 5 Si"}, "after": {"eV_against_the_top_on_the_structures_mesh": -0.07, "parting_Nb1–Cl3_Å": 4.52, "forming_Cl3–H4_Å": 1.31, "bonded": "Nb to 2 Nb and 5 Si"}}, "at_the_top": {"bonds_to_the_slab_Å": {"Nb1–Si(s)": [2.57, 2.59, 2.68, 2.69, 2.8], "Nb1–Nb(s)": [3.18, 3.2]}, "own_bonds_Å": {"Nb1–Cl2": 2.33, "Cl3–H4": 1.43}, "bader_charge_e": 0.32, "bader_charges_e": {"Nb1": 1.11, "Cl2": -0.56, "Cl3": -0.41, "H4": 0.18}, "work_function_eV": {"clean": 4.98, "with_it": 5.28}, "d_band_centre_of_the_bonded_atoms_when_clean_eV": 0.64, "largest_move_of_a_slab_atom_Å": 0.32, "wavenumbers_cm-1": "116i 35 44 64 83 118 162 180 373 522 619 1153", "structure_Å": "Nb1 0.00 0.00 0.95; Cl2 0.75 -0.24 3.14; Cl3 -2.83 -0.71 2.51; H4 -3.70 -1.18 1.48; Si(s) -0.19 0.13 -1.63; Nb(s) 0.58 2.66 -0.73; Nb(s) -2.60 -0.82 -0.68; Si(s) 1.63 -1.41 -0.65; Si(s) 2.33 0.91 -0.01; Si(s) -0.75 -2.52 -0.02; Si(s) -1.79 1.61 0.06"}}, "doubts": ["Some of these results are doubtful; see the notes after them."], "notes_on_the_results": {"doubts": ["NbCl2* moves an atom of the slab by 1.6 Å, so it doesn't simply lie on the face as that was cut."]}, "run_times": ["a search for a fragment's poses with the learned potential PET-MAD (90 atoms): 656 s on 16 vCPUs (AMD EPYC).", "a search for a step's saddles with the learned potential PET-MAD (91 atoms): 2,241 s on 16 vCPUs (AMD EPYC).", "rev-vdW-DF2 search for a saddle and its ends in our DFT code, with the learned potential PET-MAD choosing the steps, 2 runs (91 atoms): 635 to 961 s each on 16 vCPUs (AMD EPYC).", "rev-vdW-DF2 relaxation of a slab in our DFT code (87 atoms): 33 s on 16 vCPUs (AMD EPYC).", "rev-vdW-DF2 single point on a slab in our DFT code, with a search for lower electronic states, 3 runs (87 to 91 atoms): 16 to 323 s each on 16 vCPUs (AMD EPYC).", "r²SCAN+rVV10 single point on a slab in our DFT code, with a search for lower electronic states, 2 runs (87 to 91 atoms): 89 to 186 s each on 16 vCPUs (AMD EPYC).", "optB88-vdW single point on a slab in our DFT code, with a search for lower electronic states, 2 runs (87 to 91 atoms): 48 to 68 s each on 16 vCPUs (AMD EPYC).", "RPBE single point on a slab in our DFT code, with a search for lower electronic states, 2 runs (87 to 91 atoms): 24 to 47 s each on 16 vCPUs (AMD EPYC).", "searches for saddles and their ends with a learned potential, and not DFT (91 atoms): 11 s on one shared H100.", "rev-vdW-DF2 force constants of an adsorbate by finite differences in our DFT code (91 atoms): 438 s on 16 vCPUs (AMD EPYC)."]}